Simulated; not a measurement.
{"formula": "KFeTc2O8", "space_group": "C2/m", "property": "electric field gradients and quadrupole couplings", "method": {"name": "r²SCAN+U (U = 2.5 eV on Fe)", "program": "dft", "known_error": "In our tests on 74 crystals, none a known magnet or with a U, 83 quadrupole couplings lay typically 10% from the measured ones, but small ones can be far off, and in four salts with nearly degenerate d orbitals Fe's Mössbauer splittings were mostly 1.6 to 3 times too large."}, "notes": ["The gradients are for atoms at rest. Vzz is the tensor's principal value of largest size. A coupling is the size of eQVzz/h, for the isotope's tabulated quadrupole moment Q (Stone, IAEA, INDC(NDS)-0833, 2021). A site's number counts its element's sites in the structure's order.", "The gradients are those of the magnetic state, whose order, uneven filling of the orbitals or slight distortion can give a site a gradient or an asymmetry that the structure's symmetry forbids. Where it makes a site's atoms differ, the largest is given. An NQR line leaves out the hyperfine field of that order, which would split it.", "The remaining notes are on the crystal's structure and ground state.", "r²SCAN+U can choose the wrong magnetic order, or give one to a crystal that really has none.", "With a U, an order of the d orbitals can distort a crystal far more than it really does."], "caution": "Some of these results are doubtful; see the notes after them.", "structure": {"cell": {"a": 9.944, "b": 5.709, "c": 7.012, "beta": 90.12}, "sites": [["K", "2a", 0, 0, 0], ["Fe", "2c", 0, 0, 0.5], ["Tc", "4i", 0.3328, 0, 0.2455], ["O", "4i", 0.1659, 0, 0.3209], ["O", "4i", 0.3362, 0, 0.0004], ["O", "8j", 0.0851, 0.2501, 0.6706]], "relaxed_in": "r²SCAN+U (U = 2.5 eV on Fe)", "starting_structure": "a calculated one from the Alexandria database"}, "values": {"sites": {"K": {"Vzz_1e21_V_per_m2": -2.7, "asymmetry": 0.03, "Vzz_axis": "at 32° to its shortest bond (to O)", "isotope": "39K", "quadrupole_coupling_size_MHz": 3.94, "highest_NQR_line_MHz": 1.97}, "Fe": {"Vzz_1e21_V_per_m2": -14.1, "asymmetry": 0.9}, "Tc": {"Vzz_1e21_V_per_m2": 2.33, "asymmetry": 0.31, "isotope": "99Tc", "quadrupole_coupling_size_MHz": 7.28, "highest_NQR_line_MHz": 1.2}, "O1": {"Vzz_1e21_V_per_m2": 5.26, "asymmetry": 0.14, "isotope": "17O", "quadrupole_coupling_size_MHz": 3.26, "highest_NQR_line_MHz": 0.973}, "O2": {"Vzz_1e21_V_per_m2": 3.99, "asymmetry": 0.1, "isotope": "17O", "quadrupole_coupling_size_MHz": 2.47, "highest_NQR_line_MHz": 0.739}, "O3": {"Vzz_1e21_V_per_m2": 5.31, "asymmetry": 0.08, "isotope": "17O", "quadrupole_coupling_size_MHz": 3.29, "highest_NQR_line_MHz": 0.986}}}, "ground_state": {"method": "r²SCAN+U", "program": "dft", "energy_above_hull_meV_per_atom": 100, "magnetic_order": "ferromagnetic", "kind_of_order_is_decided_in_this_method": false}, "notes_on_the_results": {"notes": ["At Fe, Tc, O1, O2 and O3, a coarser mesh of k-points may change the gradient by up to a quarter, or by 0.04 × 10²¹ V/m² where it is small.", "Where the asymmetry is near 1, Vzz's sign and axis say little.", "The remaining notes are on the crystal's structure and ground state.", "The crystal's structure is within 0.1 Å of space group P-3m1.", "The crystal's relaxation began in space group P-3m1 with 12 atoms in the primitive cell, and didn't keep that symmetry.", "The magnetic order is undecided, since the lowest states are too close to rank with confidence.", "The electrons with a U may settle in several states, and this is the lowest that a search found in this cell.", "The ground state's Fermi level lies about 0.4 eV above a gap of about 0.4 eV, with 1 electron between them for every 12 atoms.", "The crystal comes out as a metal with its U, which suits insulators: a U favours moments, and an order of charges or orbitals that would open a gap can be missed."]}, "run_times": {"this_property": ["r²SCAN+U single point with electric field gradients, 2 runs (12 atoms, spin-polarised): 33 s (480 k-points) and 92 s (972 k-points) on 16 vCPUs."]}}